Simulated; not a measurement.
{"material": "amorphous Co₄₀Fe₄₀Hf₂₀", "nominal_atomic_percent": {"Co": 40.0, "Fe": 40.0, "Hf": 20.0}, "how_its_cells_were_made": "The learned potential PET-OMat-S 1.0 cooled 4 melts of about 100 atoms (starting temperature 1800 to 2100 K) at 14 to 17 K/ps, with its pressure corrected to DFT's, to 45% of their starting temperature, and then to 300 K in a few ps. VASP, in r²SCAN at one k-point, with collinear spin from a ferromagnetic start, then relaxed each glass's atoms and volume at 0 K. So fast a quench leaves more disorder than a real glass has, and the composition may really crystallise or unmix.", "cell": "Number 2 of 4. One cell's values scatter about the glass's.", "atoms_in_the_cell": {"Co": 40, "Fe": 40, "Hf": 20}, "structure": {"method": "A learned potential's quench, relaxed in r²SCAN by VASP.", "cubic_cell_side_angstrom": 11.005, "positions_angstrom": {"Co": [[5.55, 0.85, 4.12], [7.95, 8.66, 10.72], [0.19, 9.72, 8.6], [4.65, 6.97, 3.14], [10.39, 8.09, 6.55], [10.75, 2.98, 8.84], [10.31, 2.21, 0.15], [4.86, 3.46, 7.0], [4.87, 0.96, 8.33], [0.19, 8.65, 2.13], [8.34, 0.41, 0.27], [5.55, 2.58, 2.24], [8.61, 9.43, 8.68], [1.65, 4.75, 8.37], [9.62, 5.26, 5.84], [6.58, 2.94, 8.48], [7.86, 0.16, 4.46], [4.84, 5.44, 5.14], [0.78, 2.64, 3.82], [8.36, 2.64, 10.04], [0.97, 0.95, 9.9], [6.94, 0.64, 2.22], [3.18, 7.81, 10.42], [5.24, 3.11, 4.64], [4.16, 4.42, 2.94], [4.33, 10.12, 10.32], [4.11, 8.91, 8.18], [1.98, 1.35, 5.57], [9.18, 4.19, 3.51], [10.2, 9.46, 10.74], [3.66, 10.57, 4.73], [9.16, 2.61, 5.32], [7.36, 2.49, 3.82], [2.54, 6.1, 3.73], [3.22, 1.23, 10.43], [0.69, 7.57, 10.89], [9.47, 7.37, 0.86], [7.44, 0.76, 8.51], [10.82, 0.13, 1.07], [8.9, 2.39, 7.56]], "Fe": [[2.31, 7.29, 1.71], [5.52, 7.28, 7.12], [3.82, 5.57, 9.7], [9.69, 0.58, 9.36], [10.02, 7.63, 9.22], [2.58, 10.63, 8.55], [0.17, 6.14, 2.03], [10.74, 0.97, 5.18], [3.76, 3.12, 0.84], [7.96, 2.89, 1.4], [4.36, 3.3, 9.41], [6.91, 7.3, 1.47], [6.51, 7.07, 4.92], [0.37, 4.97, 4.18], [0.13, 3.44, 6.48], [0.34, 1.01, 7.52], [10.73, 3.74, 1.79], [0.92, 7.78, 4.15], [6.38, 9.94, 9.26], [1.95, 5.57, 0.11], [10.21, 9.58, 4.47], [8.41, 4.56, 8.5], [3.35, 1.97, 3.38], [1.65, 3.29, 10.48], [6.29, 9.84, 0.78], [4.15, 0.21, 1.84], [1.11, 6.24, 6.13], [8.64, 5.31, 1.43], [5.98, 5.29, 8.33], [3.67, 5.5, 7.28], [8.09, 6.35, 10.03], [8.02, 8.9, 5.12], [6.81, 1.67, 6.26], [4.24, 1.41, 6.06], [1.98, 4.2, 2.31], [10.52, 5.65, 7.86], [1.55, 1.79, 1.4], [2.98, 8.94, 3.22], [4.29, 5.94, 1.08], [4.41, 8.52, 1.27]], "Hf": [[7.22, 4.39, 6.01], [5.92, 1.39, 10.8], [8.71, 9.55, 2.19], [9.21, 6.9, 3.9], [5.79, 9.32, 3.45], [10.43, 5.07, 10.45], [3.6, 7.79, 5.56], [9.16, 10.76, 6.7], [6.36, 4.47, 10.91], [9.62, 1.43, 2.82], [5.67, 7.51, 9.96], [5.96, 10.05, 6.53], [2.46, 2.37, 7.97], [1.33, 9.83, 6.16], [1.74, 7.49, 8.38], [1.94, 9.88, 0.38], [1.31, 10.93, 3.29], [6.6, 5.01, 3.03], [8.09, 7.18, 7.3], [2.67, 3.91, 5.25]]}}, "density": {"method": "The volume that VASP's r²SCAN gave after the learned potential's quench.", "known_error": "Against 31 measured amorphous metals it was 3% high on average, and its root-mean-square error in a change was 9%.", "g_per_cm3": 10.2}}